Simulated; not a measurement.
{"formula": "LaNiSn", "space_group": "Pnma", "property": "phonon spectrum", "method": {"name": "harmonic phonons by finite displacements in r²SCAN", "program": "The DFT code for the forces and phonopy 4.13 for the interpolation, with our own scripts for the force constants and sums", "known_error": "In our tests on crystals that r²SCAN makes metals without moments, the entropy at 298 K was typically 2% from the measured one and at worst 13% too low (13 crystals), the highest optical frequency at Γ, without any longitudinal shift, typically 4% and at worst 14% (14), and the zone's boundary wasn't tested."}, "notes": ["The force constants are from frozen waves at 9 distinct wavevectors, on a superlattice that is at least 17 Å across.", "The electrons are smeared by 0.15 eV, which weakens any anomaly that comes from the Fermi surface.", "The sums over the modes are given whether or not the crystal survives to each temperature, and leave out anharmonicity, thermal expansion and the electrons' part.", "The k-points can move a metal's low modes far: in our tests a denser mesh raised one by half in one metal, and made a large imaginary one real in another.", "An instability that the Fermi surface causes between the calculated wavevectors could be missed, as could a weak one to a uniform strain.", "The Debye temperature is that of a Debye spectrum with the same mean frequency, and can lie far from the usual one, which rests on the sound waves.", "The dispersion's lines are in the reciprocal axes of the conventional cell, and run from Γ up to the wave that doubles the primitive cell. A point with * is interpolated, which is least sure for the lowest branches, and can make a real mode imaginary.", "Wavevectors q are in the reciprocal axes of the conventional cell.", "The values leave out spin–orbit coupling."], "structure": {"cell": {"a": 7.856, "b": 4.747, "c": 7.216}, "sites": [["La", "4c", 0.0355, 0.25, 0.1859], ["Ni", "4c", 0.3293, 0.25, 0.9262], ["Sn", "4c", 0.1782, 0.25, 0.6045]], "relaxed_in": "r²SCAN", "starting_structure": "a calculated one from the Materials Project"}, "values": {"has_imaginary_modes": false, "highest_frequency_cm-1": 186, "optical_frequencies_at_gamma_cm-1": [66, 70, 72, 74, 74, 77, 92, 93, 95, 104, 106, 108, 109, 110, 113, 113, 122, 122, 122, 135, 137, 138, 141, 145, 150, 158, 161, 163, 168, 174, 174, 179, 185], "frequencies_at_zone_boundary_cm-1": {"q = (1/2, 0, 0)": [41, 41, 51, 51, 67, 67, 74, 74, 85, 85, 85, 85, 102, 102, 106, 106, 112, 112, 120, 120, 125, 125, 130, 130, 143, 143, 148, 148, 160, 160, 168, 168, 170, 170, 182, 182], "q = (1/2, 0, 1/2)": [42, 42, 53, 53, 68, 68, 69, 69, 89, 89, 91, 91, 99, 99, 104, 104, 117, 117, 119, 119, 130, 130, 132, 132, 132, 132, 143, 143, 161, 161, 165, 165, 179, 179, 181, 181], "q = (0, 0, 1/2)": [44, 44, 48, 48, 62, 62, 65, 65, 87, 87, 96, 96, 103, 103, 106, 106, 111, 111, 121, 121, 128, 128, 130, 130, 137, 137, 146, 146, 157, 157, 168, 168, 175, 175, 183, 183], "q = (0, 1/2, 1/2)": [44, 44, 62, 62, 67, 67, 76, 76, 84, 84, 91, 91, 101, 101, 105, 105, 109, 109, 118, 118, 125, 125, 133, 133, 137, 137, 144, 144, 155, 155, 163, 163, 177, 177, 182, 182], "q = (0, 1/2, 0)": [52, 52, 65, 65, 72, 72, 74, 74, 81, 81, 94, 94, 101, 101, 103, 103, 118, 118, 122, 122, 124, 124, 132, 132, 133, 133, 143, 143, 150, 150, 167, 167, 177, 177, 184, 184], "q = (1/2, 1/2, 1/2)": [62, 62, 62, 62, 77, 77, 77, 77, 83, 83, 83, 83, 99, 99, 99, 99, 108, 108, 108, 108, 133, 133, 133, 133, 143, 143, 143, 143, 156, 156, 156, 156, 180, 180, 180, 180], "q = (1/2, 1/2, 0)": [66, 66, 66, 66, 74, 74, 74, 74, 88, 88, 88, 88, 96, 96, 96, 96, 114, 114, 114, 114, 127, 127, 127, 127, 145, 145, 145, 145, 156, 156, 156, 156, 180, 180, 180, 180]}, "dispersion_cm-1": {"(ζ, 0, 0)": {"ζ = 0": [0, 0, 0, 66, 70, 73, 73, 74, 77, 92, 93, 95, 104, 106, 108, 109, 110, 113, 113, 122, 122, 122, 135, 137, 138, 141, 145, 150, 158, 161, 163, 168, 174, 174, 179, 185], "ζ = 1/4*": [21, 27, 40, 59, 68, 69, 70, 77, 80, 84, 93, 94, 97, 106, 107, 111, 113, 114, 115, 119, 123, 124, 130, 135, 139, 144, 146, 150, 158, 162, 163, 168, 172, 172, 180, 185], "ζ = 1/2": [41, 41, 51, 51, 67, 67, 74, 74, 85, 85, 85, 85, 102, 102, 106, 106, 112, 112, 120, 120, 125, 125, 130, 130, 143, 143, 148, 148, 160, 160, 168, 168, 170, 170, 182, 182]}, "(0, ζ, 0)": {"ζ = 0": [0, 0, 0, 66, 70, 73, 73, 74, 77, 92, 93, 95, 104, 106, 108, 109, 110, 113, 113, 122, 122, 122, 135, 137, 138, 141, 145, 150, 158, 161, 163, 168, 174, 174, 179, 185], "ζ = 1/4*": [41, 42, 61, 70, 71, 73, 75, 79, 85, 85, 86, 87, 88, 100, 104, 106, 107, 115, 116, 117, 129, 129, 131, 137, 137, 142, 145, 147, 154, 156, 163, 169, 174, 178, 179, 186], "ζ = 1/2": [52, 52, 65, 65, 72, 72, 74, 74, 81, 81, 94, 94, 101, 101, 103, 103, 118, 118, 122, 122, 124, 124, 132, 132, 133, 133, 143, 143, 150, 150, 167, 167, 177, 177, 184, 184]}, "(0, 0, ζ)": {"ζ = 0": [0, 0, 0, 66, 70, 73, 73, 74, 77, 92, 93, 95, 104, 106, 108, 109, 110, 113, 113, 122, 122, 122, 135, 137, 138, 141, 145, 150, 158, 161, 163, 168, 174, 174, 179, 185], "ζ = 1/4*": [22, 25, 36, 62, 63, 67, 69, 75, 80, 92, 94, 95, 101, 104, 106, 110, 111, 112, 114, 122, 125, 130, 131, 132, 137, 139, 146, 148, 158, 159, 165, 169, 172, 178, 179, 184], "ζ = 1/2": [44, 44, 48, 48, 62, 62, 65, 65, 87, 87, 96, 96, 103, 103, 106, 106, 111, 111, 121, 121, 128, 128, 130, 130, 137, 137, 146, 146, 157, 157, 168, 168, 175, 175, 183, 183]}}, "density_of_states": {"bin_width_cm-1": 10, "percent_of_modes": [0, 0, 0, 1, 2, 4, 7, 7, 6, 9, 8, 9, 8, 8, 8, 5, 6, 6, 5]}, "mean_frequency_cm-1": 115, "mean_frequency_by_element_cm-1": {"La": 101, "Ni": 122, "Sn": 123}, "debye_temperature_of_the_mean_frequency_K": 221, "widest_gap_cm-1": 0, "zero_point_energy_meV_per_atom": 21.5, "vibrational_free_energy_meV_per_atom": {"50 K": 21, "100 K": 15, "200 K": -12, "298 K": -49, "600 K": -210, "1000 K": -482}, "vibrational_entropy_J_per_K_mol_atoms": {"50 K": 6.0, "100 K": 16.9, "200 K": 32.1, "298 K": 41.7, "600 K": 58.8, "1000 K": 71.5}, "isochoric_heat_capacity_J_per_K_mol_atoms": {"50 K": 11.4, "100 K": 19.7, "200 K": 23.4, "298 K": 24.2, "600 K": 24.8, "1000 K": 24.9}, "isochoric_specific_heat_at_298_K_J_per_g_K": 0.23, "mean_on_site_force_constant_N_per_m": {"La": 94, "Ni": 56, "Sn": 119}, "rms_displacement_along_one_axis_at_298_K_Å": {"La": 0.093, "Ni": 0.112, "Sn": 0.089}, "rms_displacement_along_one_axis_at_0_K_Å": {"La": 0.037, "Ni": 0.051, "Sn": 0.037}, "rms_displacement_by_axis_at_298_K_Å": {"La": {"a": 0.089, "b": 0.088, "c": 0.1}, "Ni": {"a": 0.123, "b": 0.107, "c": 0.104}, "Sn": {"a": 0.089, "b": 0.084, "c": 0.093}}}, "ground_state": {"method": "r²SCAN", "program": "dft", "energy_above_hull_meV_per_atom": 3, "magnetic_order": "none"}, "notes_on_the_results": {"notes": ["The zone's boundary is listed only where a wave doubles the cell. The softest mode there has 45% of its kinetic energy on La, 37% on Sn and 18% on Ni, and moves the atoms mostly along c.", "The spectrum has no gap wider than 6 cm⁻¹."]}, "run_times": {"this_property": ["r²SCAN single point, 69 runs: from 22 s (12 atoms, 432 k-points) to 11 min (48 atoms, 108 k-points) on 16 vCPUs, summing to 3.3 h.", "phonopy, phonon spectrum and thermal properties from given force constants (12 atoms): 1 s on 4 vCPUs (Intel Xeon).", "phonopy, phonon density of states from given force constants (12 atoms): 1 s on 4 vCPUs (Intel Xeon).", "phonopy, phonon dispersion from given force constants (12 atoms): 1 s on 4 vCPUs (Intel Xeon).", "Together these used 53 vCPU-hours."]}}